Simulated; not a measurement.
{"formula": "BaFeSi3", "space_group": "I4mm", "property": "Bader charges", "method": {"name": "r²SCAN, with Bader's analysis of the density", "program": "our DFT code", "known_error": "In our tests on over 100 crystals, our DFT code's and VASP's mean charges of an element differed by 0.01 e in the median, and by about 0.3 e at most, in perchlorates, where our DFT code's match a calculation with all the electrons."}, "notes": ["Sites are numbered by element in the order of the structure's list, and are given only where an element's atoms differ by 0.05 e or more.", "A Bader charge is not an oxidation state: in a salt it's usually smaller, and in an alloy it also counts how the atoms share the space.", "Our own script averages the atoms' charges, and gives any maximum of the density on a bond between two like atoms of a non-metal or metalloid to those atoms.", "Electrons between the atoms, as in an electride, count as an atom's unless the density has a maximum there.", "The remaining notes are on the crystal's structure and ground state.", "r²SCAN puts the magnetic metals Cr, Fe and Co too low in energy beside many of their compounds, so one that has been made can seem unstable, most of all where that element is among its competing phases.", "r²SCAN can give a metal moments that are too large, or that the real one lacks, and can choose the wrong order."], "structure": {"cell": {"a": 4.335, "c": 10.21}, "sites": [["Ba", "2a", 0, 0, 0], ["Fe", "2a", 0, 0, 0.3525], ["Si", "2a", 0, 0, 0.6084], ["Si", "4b", 0, 0.5, 0.2492]], "relaxed_in": "r²SCAN", "starting_structure": "a guess, made by putting other elements into a known structure and scaling its cell"}, "values": {"mean_charges_e": {"Ba": 1.17, "Fe": -0.1, "Si": -0.36}, "charges_of_unlike_sites_e": {"Si1": -0.57, "Si2": -0.25}, "mean_basin_volumes_Å3": {"Ba": 23.1, "Fe": 15.2, "Si": 19.2}}, "ground_state": {"method": "r²SCAN", "program": "our DFT code", "energy_above_hull_meV_per_atom": 291, "magnetic_order": "ferromagnetic"}, "run_times": {"this_property": ["Our DFT code, r²SCAN single point with Bader charges (5 atoms, 972 k-points, spin-polarised): 3.4 min on 4 vCPUs (AMD EPYC)."]}}